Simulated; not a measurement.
{"formula": "Ce3Pa2PuN6", "space_group": "C2/m", "property": "electric field gradients and quadrupole couplings", "method": {"name": "r²SCAN", "program": "dft", "known_error": "In our tests on 74 crystals, none a known magnet or with a U, 83 quadrupole couplings lay typically 10% from the measured ones, but small ones can be far off, and in four salts with nearly degenerate d orbitals Fe's Mössbauer splittings were mostly 1.6 to 3 times too large."}, "notes": ["The gradients are for atoms at rest. Vzz is the tensor's principal value of largest size. A coupling is the size of eQVzz/h, for the isotope's tabulated quadrupole moment Q (Stone, IAEA, INDC(NDS)-0833, 2021). A site's number counts its element's sites in the structure's order.", "Spin–orbit coupling is left out, which can move the gradients at and beside Ce, Pa and Pu. In our tests it moved some heavy elements' by next to nothing, and Bi's in Bi₂Se₃ by over half.", "The remaining notes are on the crystal's structure and ground state.", "Few compounds of Pa have been made, so a missing competing phase is likelier than usual.", "r²SCAN leaves the 4f electron of trivalent Ce at the Fermi level, which can make an insulator a metal. A partly filled 4f shell has several states in r²SCAN, and a calculation can end in one that is up to 0.1 eV per atom above the lowest.", "A partly filled 5f shell has several states in r²SCAN, and a calculation can end in one that is up to 0.1 eV per atom above the lowest, with another gap and another ranking of the magnetic orders. In our tests, r²SCAN's volumes for metals with moments on plutonium ran from 6% too small to 10% too large.", "The ground state's moments on plutonium are the spins alone, without the orbital moments that spin–orbit coupling brings. The real moments on plutonium, and their order, may be quite different, and in many such metals they vanish.", "DFT can miss strong correlation in the 5f bands of protactinium and plutonium, so the real states at the Fermi level may be quite different.", "r²SCAN can give a metal moments that are too large, or that the real one lacks, and can choose the wrong order."], "caution": "Some of these results are doubtful; see the notes after them.", "structure": {"cell": {"a": 6.151, "b": 10.649, "c": 6.163, "beta": 109.4}, "sites": [["Ce", "2a", 0, 0, 0], ["Ce", "4g", 0, 0.3354, 0], ["Pa", "4h", 0, 0.1665, 0.5], ["Pu", "2d", 0, 0.5, 0.5], ["N", "4i", 0.2287, 0, 0.7225], ["N", "8j", 0.2474, 0.326, 0.7235]], "relaxed_in": "r²SCAN", "starting_structure": "a calculated one from the Alexandria database"}, "values": {"sites": {"Ce1": {"Vzz_1e21_V_per_m2": null}, "Ce2": {"Vzz_1e21_V_per_m2": null}, "Pa": {"Vzz_1e21_V_per_m2": null}, "Pu": {"Vzz_1e21_V_per_m2": null}, "N1": {"Vzz_1e21_V_per_m2": 0.37, "asymmetry": 0.87, "Vzz_axis": "along its bonds to Ce and Pu", "isotope": "14N", "quadrupole_coupling_size_MHz": 0.183, "highest_NQR_line_MHz": 0.178}, "N2": {"Vzz_1e21_V_per_m2": -0.53, "asymmetry": 0.96, "isotope": "14N", "quadrupole_coupling_size_MHz": 0.262, "highest_NQR_line_MHz": 0.26}}}, "ground_state": {"method": "r²SCAN", "program": "dft", "energy_above_hull_meV_per_atom": 3, "magnetic_order": "antiferromagnetic"}, "notes_on_the_results": {"notes": ["In 10²¹ V/m², Vzz comes out as −9.21 (asymmetry 0.19) at Ce1, −6.59 (asymmetry 0.27) at Ce2, +20.4 (asymmetry 0.10) at Pa and −20.0 (asymmetry 0.99) at Pu. That isn't given as a value, since the f shell may be partly filled, and this calculation can't be relied on for which of its orbitals are filled.", "By Löwdin's projections, N1's p orbital along the axis of Vzz holds 1.34 electrons, and the two across it 1.34 each on average; N2's p orbital along the axis of Vzz holds 1.34 electrons, and the two across it 1.33 each on average. These counts move charge from anions to cations, so they compare only between sites with like neighbours, and to about 0.03 electron. In our tests an imbalance of under 0.2 electron followed the gradient poorly.", "The gradients are those of the magnetic state, whose order, uneven filling of the orbitals or slight distortion can give a site a gradient or an asymmetry that the structure's symmetry forbids. Where it makes a site's atoms differ, the largest is given. Vzz runs from −0.53 to −0.45 at N2. An NQR line leaves out the hyperfine field of that order, which would split it.", "Where the asymmetry is near 1, Vzz's sign and axis say little."]}, "run_times": {"this_property": ["r²SCAN single point with electric field gradients, 2 runs (24 atoms, spin-polarised): 13 min (256 k-points) and 29 min (486 k-points) on 16 vCPUs (Intel Xeon).", "r²SCAN single point (24 atoms, 256 k-points, spin-polarised): 13 min on 16 vCPUs (Intel Xeon).", "Together these used 15 vCPU-hours."]}}